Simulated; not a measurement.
{"formula": "Rb3K2NpO6", "space_group": "C2/m", "property": "spin–orbit splittings at the band edges", "method": {"name": "r²SCAN with spin–orbit coupling", "program": "dft", "known_error": "In our tests on 11 semiconductors with no atom heavier than tellurium, r²SCAN's split-off energies were typically 5% under the measured ones (in Carrier and Wei, arXiv:cond-mat/0403409), while its gaps are usually too narrow, and its spin splittings have had only one test against measurement (Sakano et al., arXiv:1205.3005)."}, "notes": ["The bands, and so the gap, were made self-consistent with spin–orbit coupling, with no atom moved.", "The crystal has an inversion, which with time reversal keeps every level twofold, so no band's spins are split.", "Coordinates of k are in the reciprocal axes of the conventional cell.", "The remaining notes are on the crystal's structure and ground state.", "Where empty 5f levels set the gap, that in r²SCAN can be far narrower than a hybrid functional's, and we haven't tested it against measurement.", "With spin–orbit coupling a gap in r²SCAN is usually too narrow, so it needn't be nearer the real one than the gap without."], "values": {"r²SCAN_gap_without_the_coupling_eV": 1.6, "r²SCAN_gap_with_the_coupling_eV": 1.26, "valence_top_at": "zone-boundary point k = (0, 1, 0)", "conduction_bottom_at": "zone-boundary point k = (0, 1, 0.5)", "valence_spin_splitting_meV": 0, "valence_spin_splitting_coefficient_α_eV_Å": 0, "conduction_spin_splitting_meV": 0, "conduction_spin_splitting_coefficient_α_eV_Å": 0}, "structure": {"cell": {"a": 6.565, "b": 11.238, "c": 6.605, "beta": 109.2}, "sites": [["Rb", "2a", 0, 0, 0], ["Rb", "4g", 0, 0.3253, 0], ["K", "4h", 0, 0.1654, 0.5], ["Np", "2d", 0, 0.5, 0.5], ["O", "4i", 0.3127, 0, 0.6912], ["O", "8j", 0.1901, 0.3722, 0.6888]], "relaxed_in": "r²SCAN", "starting_structure": "a calculated one from the Alexandria database"}, "ground_state": {"method": "r²SCAN", "program": "dft", "energy_above_hull_meV_per_atom": 0, "magnetic_order": "none"}, "notes_on_the_results": {"notes": ["Without the coupling, the valence edge at the zone-boundary point k = (0, 1, 0) has three levels within 132 meV. With it, the second pair of levels there lies 79 meV lower than the first, and the third 535 meV lower. The closest fit to one threefold level has a split-off energy of 487 meV. That doesn't count as a value, since without the coupling another level lies only 120 meV beyond them, and may be among those pairs.", "Without the coupling, the conduction edge isn't a threefold level that lies clear of the other bands, so it gets no split-off energy."]}, "run_times": {"this_property": ["r²SCAN+SOC single point with band energies (12 atoms, 36 k-points, with a search for the band edges over many further k-points): 2.2 min on 16 vCPUs (AMD EPYC)."]}}